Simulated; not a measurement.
{"material": "amorphous Al₀.₅Sn₀.₅O₁.₀₇N₀.₄₆ on GaN", "family": "amorphous insulators on GaN and silicon carbide", "design": {"channel": "GaN", "host": "Al", "guest": "Sn", "share": 0.5, "nitrogen": 0.3}, "what": "one cell of amorphous Al₀.₅Sn₀.₅O₁.₀₇N₀.₄₆", "formula": "Al24Sn24N22O51", "method": "Quenched from the melt with the learned potential PET-MAD, which also gave the vibrations, and relaxed with its cell in r²SCAN (our DFT code). The gap with vibrations is from one snapshot, so its difference from the gap at rest is noisy. A gap is at Γ. It passes over one filled level for every 20 anions, and up to as many empty ones that are spread over fewer than ten atoms. The optical permittivity is from r²SCAN in VASP.", "check_against_measurements": {"summary": "Barriers for holes were compared with 18 photoemission values from three groups, mostly of simple oxides on GaN. A change of insulator within one group's values was 0.63 eV off, against 1.03 eV for predicting no change, but among the metal oxides alone it was hardly better than predicting no change. Barriers for electrons failed the same check (1.6 eV off, no better than no change), and oxynitrides, the interface's own dipole and the other properties are unchecked.", "properties": {"barrier for holes": {"bar": "missed, with an error in a change of 0.63 eV, where 0.5 was allowed and predicting no change gives 1.03", "least_change_taken_as_resolved": "0.65 eV"}}, "failed": {"barrier for electrons": "an error in a change of 1.63 eV, against a bar of 0.50 and 1.60 for predicting no change"}}, "caveats": ["By our own rule, a cell is partly crystallised if its cations' strongest Bragg peak is over half a perfect crystal's. Glassy ones have 0.15 to 0.4 of it, and some lie between.", "The hybrid's gaps of these glasses can miss those of real films by about 2 eV either way. Silica's is 9.9 eV against a measured 8.9 (Afanas'ev and Stesmans, 2000), and MgO's barriers on GaN are 2.3 eV for holes and 0.1 for electrons, against a measured 1.2 and 2.8 (Supardan and colleagues, 2019)."], "caution": "Some of these results are doubtful; see the notes after them.", "quench_ps": 13.8, "partly_crystallised": false, "density_g_cm3": 4.83, "optical_permittivity_zz": 10.887, "gap_ev": {"r2scan": 2.82, "hse06": 3.666, "dielectric_dependent_pbe0": 3.128, "dielectric_dependent_pbe0_with_vibrations": 2.68}, "cations": {"Al": {"anions_around": 4.375, "median_bond_angstrom": 1.819}, "Sn": {"anions_around": 5.0, "median_bond_angstrom": 2.089}}, "largest_force_left_ev_angstrom": 0.019, "structure_from_learned_potential": {"lattice_angstrom": [[11.658, 0.0, 0.0], [0.0, 11.658, 0.0], [0.0, 0.0, 11.658]], "sites_fractional": [["O", 0.6463, 0.8793, 0.8002], ["Al", 0.8811, 0.0532, 0.5333], ["N", 0.8011, 0.3506, 0.907], ["O", 0.246, 0.4704, 0.6281], ["Al", 0.8608, 0.6733, 0.8258], ["O", 0.4434, 0.6321, 0.5074], ["Al", 0.8407, 0.5832, 0.606], ["Sn", 0.6891, 0.4551, 0.7997], ["O", 0.4929, 0.4422, 0.0987], ["Al", 0.4134, 0.0781, 0.5329], ["O", 0.1211, 0.0825, 0.784], ["O", 0.8627, 0.5279, 0.7705], ["N", 0.7069, 0.3225, 0.6825], ["Sn", 0.7679, 0.1788, 0.7959], ["O", 0.0344, 0.0785, 0.5086], ["N", 0.5348, 0.0145, 0.0257], ["O", 0.7452, 0.3796, 0.1688], ["O", 0.7221, 0.3003, 0.4365], ["Sn", 0.4932, 0.8568, 0.1085], ["Sn", 0.9915, 0.0585, 0.0112], ["O", 0.8062, 0.7842, 0.2498], ["O", 0.2247, 0.7541, 0.8146], ["N", 0.5829, 0.602, 0.7865], ["N", 0.3865, 0.2387, 0.0308], ["N", 0.8273, 0.7332, 0.6893], ["Al", 0.2144, 0.1589, 0.1784], ["Sn", 0.5029, 0.9894, 0.8488], ["O", 0.0853, 0.9201, 0.9377], ["Al", 0.2342, 0.8479, 0.506], ["Al", 0.7891, 0.7265, 0.0955], ["O", 0.9123, 0.6632, 0.4963], ["Sn", 0.3991, 0.4015, 0.9517], ["N", 0.8469, 0.0879, 0.3822], ["Al", 0.8159, 0.509, 0.1887], ["Sn", 0.4367, 0.3481, 0.2439], ["O", 0.9352, 0.8569, 0.4169], ["N", 0.3161, 0.277, 0.1359], ["Al", 0.5565, 0.5603, 0.1733], ["O", 0.997, 0.7054, 0.8718], ["Sn", 0.1925, 0.9181, 0.7934], ["O", 0.8962, 0.6055, 0.0988], ["N", 0.4591, 0.9065, 0.2804], ["O", 0.9018, 0.2134, 0.0833], ["Sn", 0.9659, 0.8, 0.5887], ["O", 0.0664, 0.6509, 0.6553], ["Sn", 0.0286, 0.3027, 0.1555], ["O", 0.4688, 0.3842, 0.5558], ["Al", 0.1639, 0.6745, 0.352], ["O", 0.3951, 0.1872, 0.6365], ["Al", 0.2975, 0.8991, 0.25], ["Sn", 0.5382, 0.2677, 0.6897], ["O", 0.7626, 0.6724, 0.9371], ["O", 0.2074, 0.8357, 0.3488], ["O", 0.3305, 0.4098, 0.3821], ["N", 0.3639, 0.9297, 0.5318], ["Sn", 0.6874, 0.4696, 0.4129], ["Al", 0.44, 0.4972, 0.4497], ["O", 0.3085, 0.8368, 0.1121], ["O", 0.7301, 0.0218, 0.1992], ["O", 0.6631, 0.8254, 0.0555], ["N", 0.6203, 0.8125, 0.5647], ["O", 0.8939, 0.4507, 0.5471], ["O", 0.6639, 0.1941, 0.0261], ["Al", 0.5262, 0.1657, 0.0772], ["Sn", 0.6108, 0.7356, 0.894], ["O", 0.2808, 0.3224, 0.8351], ["N", 0.8718, 0.1739, 0.6431], ["O", 0.1247, 0.8823, 0.6176], ["Sn", 0.8741, 0.9435, 0.2714], ["Sn", 0.571, 0.6535, 0.616], ["O", 0.2219, 0.6954, 0.4944], ["Al", 0.8898, 0.7085, 0.3546], ["Al", 0.1614, 0.5763, 0.563], ["Al", 0.1783, 0.3858, 0.7382], ["N", 0.1354, 0.1606, 0.0346], ["O", 0.0001, 0.9959, 0.1721], ["O", 0.4648, 0.8129, 0.9322], ["N", 0.691, 0.5421, 0.5677], ["O", 0.0454, 0.3056, 0.7781], ["O", 0.1742, 0.2735, 0.6138], ["O", 0.6926, 0.6062, 0.1453], ["Al", 0.0224, 0.7939, 0.9935], ["Sn", 0.5156, 0.8809, 0.4487], ["O", 0.3145, 0.5478, 0.9625], ["Al", 0.7284, 0.8562, 0.6687], ["Sn", 0.0472, 0.1711, 0.6607], ["O", 0.1121, 0.5029, 0.8192], ["N", 0.3313, 0.0181, 0.8364], ["O", 0.106, 0.5249, 0.4342], ["Sn", 0.297, 0.6672, 0.0801], ["O", 0.4667, 0.6773, 0.1343], ["N", 0.8406, 0.0504, 0.9099], ["N", 0.9728, 0.4404, 0.2492], ["O", 0.8898, 0.835, 0.0458], ["N", 0.5506, 0.0602, 0.4416], ["O", 0.0264, 0.6867, 0.2877], ["O", 0.8445, 0.9401, 0.6189], ["N", 0.1053, 0.2054, 0.2766], ["Al", 0.1183, 0.6518, 0.7979], ["Al", 0.4346, 0.0811, 0.3117], ["Al", 0.9838, 0.4385, 0.4131], ["Sn", 0.0539, 0.5698, 0.1576], ["N", 0.5372, 0.4853, 0.3199], ["O", 0.1232, 0.6925, 0.0521], ["O", 0.8093, 0.5619, 0.3346], ["O", 0.3471, 0.1648, 0.4211], ["N", 0.531, 0.1909, 0.2381], ["N", 0.5985, 0.118, 0.7687], ["O", 0.3029, 0.0482, 0.2273], ["Al", 0.0021, 0.1661, 0.383], ["Al", 0.773, 0.291, 0.0547], ["O", 0.2277, 0.6018, 0.2281], ["O", 0.5264, 0.3703, 0.8362], ["Al", 0.8287, 0.3095, 0.5577], ["Sn", 0.9662, 0.4191, 0.8788], ["Sn", 0.2553, 0.162, 0.9062], ["Sn", 0.6792, 0.1447, 0.3432], ["Sn", 0.7173, 0.0051, 0.0283], ["Sn", 0.312, 0.3066, 0.5217], ["O", 0.0521, 0.4274, 0.0309], ["O", 0.9589, 0.291, 0.4517]]}, "structure_after_r2scan": {"lattice_angstrom": [[11.648, -0.1, 0.096], [-0.1, 11.872, -0.003], [0.096, -0.003, 11.489]], "sites_fractional": [["O", 0.6432, 0.8759, 0.7963], ["Al", 0.8824, 0.0549, 0.5388], ["N", 0.8005, 0.3522, 0.9028], ["O", 0.2471, 0.4798, 0.6321], ["Al", 0.8607, 0.6752, 0.8245], ["O", 0.4401, 0.6201, 0.5114], ["Al", 0.8401, 0.5822, 0.6052], ["Sn", 0.6875, 0.4555, 0.7896], ["O", 0.4928, 0.4465, 0.0977], ["Al", 0.4137, 0.0702, 0.5382], ["O", 0.1264, 0.086, 0.7811], ["O", 0.8626, 0.5321, 0.7678], ["N", 0.7065, 0.3179, 0.6795], ["Sn", 0.7672, 0.1815, 0.7999], ["O", 0.0358, 0.0823, 0.5113], ["N", 0.5367, 0.0131, 0.0271], ["O", 0.7427, 0.3836, 0.1658], ["O", 0.7239, 0.2976, 0.4332], ["Sn", 0.4926, 0.857, 0.1105], ["Sn", 0.9932, 0.0607, 0.0117], ["O", 0.8036, 0.7834, 0.2532], ["O", 0.2259, 0.7581, 0.8161], ["N", 0.5808, 0.6008, 0.7903], ["N", 0.392, 0.2389, 0.0255], ["N", 0.8248, 0.733, 0.6866], ["Al", 0.2157, 0.1606, 0.1768], ["Sn", 0.5033, 0.9856, 0.8485], ["O", 0.0851, 0.9223, 0.9383], ["Al", 0.2344, 0.846, 0.5058], ["Al", 0.7881, 0.7277, 0.0967], ["O", 0.9131, 0.6611, 0.4953], ["Sn", 0.3988, 0.4034, 0.9504], ["N", 0.8491, 0.0869, 0.3848], ["Al", 0.8097, 0.5126, 0.1866], ["Sn", 0.4445, 0.3451, 0.2415], ["O", 0.9368, 0.8531, 0.4157], ["N", 0.3209, 0.2766, 0.1348], ["Al", 0.5527, 0.5637, 0.1756], ["O", 0.9962, 0.7114, 0.8691], ["Sn", 0.1938, 0.9198, 0.7925], ["O", 0.8954, 0.6058, 0.0974], ["N", 0.4541, 0.9095, 0.2815], ["O", 0.9024, 0.2194, 0.085], ["Sn", 0.9654, 0.7992, 0.5874], ["O", 0.0674, 0.6536, 0.6542], ["Sn", 0.0299, 0.3065, 0.1584], ["O", 0.4674, 0.3736, 0.5548], ["Al", 0.1628, 0.6757, 0.3499], ["O", 0.393, 0.1805, 0.6396], ["Al", 0.2922, 0.9027, 0.2466], ["Sn", 0.5382, 0.2621, 0.6902], ["O", 0.7628, 0.6801, 0.9378], ["O", 0.2035, 0.8382, 0.3486], ["O", 0.3312, 0.3984, 0.3806], ["N", 0.3659, 0.9237, 0.5388], ["Sn", 0.689, 0.4654, 0.4173], ["Al", 0.4364, 0.4881, 0.4525], ["O", 0.3079, 0.8369, 0.1101], ["O", 0.7286, 0.0167, 0.2049], ["O", 0.6622, 0.8265, 0.0587], ["N", 0.6228, 0.8032, 0.5551], ["O", 0.8866, 0.4502, 0.5407], ["O", 0.6683, 0.1924, 0.0269], ["Al", 0.5281, 0.1635, 0.0744], ["Sn", 0.6089, 0.7344, 0.8955], ["O", 0.2795, 0.3257, 0.8355], ["N", 0.8729, 0.1755, 0.6462], ["O", 0.1236, 0.8809, 0.6167], ["Sn", 0.8738, 0.9413, 0.2749], ["Sn", 0.5663, 0.6507, 0.6176], ["O", 0.2248, 0.6967, 0.491], ["Al", 0.8886, 0.7065, 0.3535], ["Al", 0.1647, 0.5791, 0.5632], ["Al", 0.1801, 0.394, 0.74], ["N", 0.1372, 0.162, 0.0333], ["O", 0.9993, 0.0015, 0.1758], ["O", 0.4635, 0.8123, 0.9339], ["N", 0.6872, 0.5381, 0.5766], ["O", 0.0454, 0.3128, 0.7783], ["O", 0.1746, 0.2813, 0.6126], ["O", 0.6897, 0.6084, 0.1438], ["Al", 0.0236, 0.7956, 0.9936], ["Sn", 0.5161, 0.8807, 0.4488], ["O", 0.318, 0.5483, 0.9603], ["Al", 0.7267, 0.8523, 0.6642], ["Sn", 0.0483, 0.1771, 0.6642], ["O", 0.1111, 0.5092, 0.8218], ["N", 0.3323, 0.0174, 0.8403], ["O", 0.1071, 0.527, 0.4342], ["Sn", 0.2969, 0.6704, 0.0743], ["O", 0.464, 0.6794, 0.1392], ["N", 0.8429, 0.0531, 0.9112], ["N", 0.9695, 0.4422, 0.2512], ["O", 0.8926, 0.8352, 0.0516], ["N", 0.551, 0.0574, 0.4433], ["O", 0.0258, 0.6859, 0.2854], ["O", 0.8422, 0.9396, 0.6188], ["N", 0.1091, 0.2117, 0.278], ["Al", 0.1192, 0.6559, 0.798], ["Al", 0.4341, 0.0779, 0.3106], ["Al", 0.9877, 0.4367, 0.4141], ["Sn", 0.0529, 0.5692, 0.1554], ["N", 0.5391, 0.482, 0.3227], ["O", 0.1228, 0.6932, 0.0481], ["O", 0.8018, 0.5663, 0.3328], ["O", 0.3454, 0.1507, 0.4238], ["N", 0.533, 0.1885, 0.2386], ["N", 0.5981, 0.1178, 0.7716], ["O", 0.3022, 0.0492, 0.2227], ["Al", 0.004, 0.1666, 0.3842], ["Al", 0.7743, 0.2933, 0.0539], ["O", 0.2261, 0.6037, 0.2246], ["O", 0.5247, 0.3711, 0.8307], ["Al", 0.8303, 0.3059, 0.5554], ["Sn", 0.9646, 0.4243, 0.8794], ["Sn", 0.2584, 0.1637, 0.9025], ["Sn", 0.6812, 0.1415, 0.3438], ["Sn", 0.7185, 0.0037, 0.0304], ["Sn", 0.3145, 0.2918, 0.518], ["O", 0.0554, 0.4285, 0.0319], ["O", 0.9622, 0.2908, 0.4537]]}, "notes_on_the_results": {"known_limit": "Against 12 measured cases on GaN and SiC, ten of this method's conduction edges were within about 0.8 eV, as often high as low. MgO's was about 3 eV too low, and that of an oxide of Al and Ti 1.5 eV too high. So a change in the barrier for electrons between insulators was no better than predicting none. "}, "run_times": ["r²SCAN and HSE06 on the channel's crystal in our DFT code (4 atoms): 11 s on 16 vCPUs (Intel Xeon).", "melt, quench and vibrations of the glass with PET-MAD, 6 runs (121 atoms): 2,800 to 3,407 s each on 4 vCPUs (AMD EPYC).", "r²SCAN relaxation of the glass in our DFT code, 6 runs (121 atoms): 227 to 427 s each on 16 vCPUs (AMD EPYC).", "levels of the glass in our DFT code, once with HSE06 and twice with dielectric-dependent PBE0, 6 runs (121 atoms): 263 to 874 s each on 16 vCPUs (AMD EPYC, Intel Xeon).", "melt and quench of the insulator on the channel with PET-MAD, 10 runs (302 atoms): 871 to 1,861 s each on 16 vCPUs (AMD EPYC, Intel Xeon).", "r²SCAN relaxation of the stack in our DFT code, 10 runs (392 atoms): 388 to 1,066 s each on 16 vCPUs (AMD EPYC, Intel Xeon)."]}